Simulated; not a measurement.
{"series": "A molecule breaks one of a surface atom's bonds (the etchant: HF; the proton's relay: H₂O; the surface: β-Si₃N₄(0001) with 6.0 NH₂ and 6.0 NH per nm²; the site: 1; the bond: to *N (a back bond); the atom's end groups: F₂; the atom's bonds to the solid: 2; the earlier steps: 1 × HF)", "what_changes": "the reacting element", "about": "These values are gathered from the members' own records, and the series may have further members that aren't given here. A pair of members is compared in the methods that have both. The methods disagree on it if two put it in opposite orders, each by more than any stated margin, and it's otherwise too close to tell if one is within that margin. Signs are counted likewise. A percentage is null where the mean size is within the margin. Agreement between methods doesn't show that they're right.", "quantities": [{"quantity": "the barrier from the lowest earlier minimum on the surface to the saddle, in eV", "methods_and_checks": ["Plane-wave PAW DFT on slabs in VASP 6.6.1, with no zero-point terms. A learned potential proposed the structures, r²SCAN+rVV10 converged them, and any other method is a single point on those. Where 17 saddles from the same search were set against experiments, mostly for small molecules on silicon and metals, r²SCAN+rVV10's energy from the gas was off by 0.38 eV on average (70% of their mean size), and too low in 16. Against seven measured activation energies of eliminations from silanes, halodisilanes and germanes in the gas, r²SCAN+rVV10 with zero-point terms was off by 0.18 eV on average (8%), and missed our mark on the changes between like reactions (0.28 eV off, or about 100% of their mean size). On those molecules ωB97M-V (7%) and CCSD(T) (5%) met our marks. The highest step of one atom's removal didn't predict the measured activation energies of eight whole etches of Si and SiO₂, and missed our mark. Three of those, all by halogens or their atoms, had a stage for which no path to a stable product was found, and the other five were off by 0.8 eV on average (about 80%). These checks, and any counts of repeated searches, are from calculations in our DFT code, another code. The quickest 26 of 28 steps that were searched afresh in both codes had the same sort of outcome, though in one a search found only a part of the path. Their r²SCAN+rVV10 barriers and other energies differed by a mean 0.018 eV (under 2%), and by at most 0.05 eV but for two reaction energies (0.13 and 0.28 eV), whose searches probably found different products. The other 2 weren't compared. RPBE has no dispersion term, so can put a state that dispersion binds, as it does a large adsorbed molecule, far too high. The methods' agreement is therefore also counted without it."], "members": [{"member": "Ge", "note": "Its own record lists a doubt. The bond may stay as a dative one, so this is an addition across it.", "r²SCAN+rVV10": 0.96, "HSE06-D3(BJ)": 1.17, "rev-vdW-DF2": 0.98, "RPBE": 1.21}, {"member": "Hf", "note": "The path rises with no saddle. In its adsorbed complex a proton is shared or has passed to a base."}, {"member": "Sn", "note": "Its own record lists a doubt. The bond may stay as a dative one, so this is an addition across it. In its adsorbed complex a proton is shared or has passed to a base.", "r²SCAN+rVV10": 0.62, "HSE06-D3(BJ)": 0.78, "rev-vdW-DF2": 0.75, "RPBE": 0.95}, {"member": "Zr", "note": "The path rises with no saddle. In its adsorbed complex a proton is shared or has passed to a base."}], "agreement": {"margin": 0.03, "all methods but RPBE": {"on_each_member's_sign": {"agree": 2, "disagree": 0}, "on_each_pair's_order": {"agree": 1, "disagree": 0}}, "all methods": {"on_each_member's_sign": {"agree": 2, "disagree": 0}, "on_each_pair's_order": {"agree": 1, "disagree": 0}}, "HSE06-D3(BJ) against r²SCAN+rVV10": {"on_each_member's_sign": {"agree": 2, "disagree": 0}, "on_each_pair's_order": {"agree": 1, "disagree": 0}, "mean_difference": 0.185, "mean_absolute_difference_as_percent_of_the_mean_size": 23.4, "mean_absolute_difference_in_changes_between_members_as_percent_of_their_mean_size": 14.7}, "rev-vdW-DF2 against r²SCAN+rVV10": {"on_each_member's_sign": {"agree": 2, "disagree": 0}, "on_each_pair's_order": {"agree": 1, "disagree": 0}, "mean_difference": 0.075, "mean_absolute_difference_as_percent_of_the_mean_size": 9.5, "mean_absolute_difference_in_changes_between_members_as_percent_of_their_mean_size": 32.4}, "RPBE against r²SCAN+rVV10": {"on_each_member's_sign": {"agree": 2, "disagree": 0}, "on_each_pair's_order": {"agree": 1, "disagree": 0}, "mean_difference": 0.29, "mean_absolute_difference_as_percent_of_the_mean_size": 36.7, "mean_absolute_difference_in_changes_between_members_as_percent_of_their_mean_size": 23.5}}}, {"quantity": "the largest rise on the whole way from the reactants to the products, any desorption included, in eV", "methods_and_checks": ["Plane-wave PAW DFT on slabs in VASP 6.6.1, with no zero-point terms. A learned potential proposed the structures, r²SCAN+rVV10 converged them, and any other method is a single point on those. Where 17 saddles from the same search were set against experiments, mostly for small molecules on silicon and metals, r²SCAN+rVV10's energy from the gas was off by 0.38 eV on average (70% of their mean size), and too low in 16. Against seven measured activation energies of eliminations from silanes, halodisilanes and germanes in the gas, r²SCAN+rVV10 with zero-point terms was off by 0.18 eV on average (8%), and missed our mark on the changes between like reactions (0.28 eV off, or about 100% of their mean size). On those molecules ωB97M-V (7%) and CCSD(T) (5%) met our marks. The highest step of one atom's removal didn't predict the measured activation energies of eight whole etches of Si and SiO₂, and missed our mark. Three of those, all by halogens or their atoms, had a stage for which no path to a stable product was found, and the other five were off by 0.8 eV on average (about 80%). These checks, and any counts of repeated searches, are from calculations in our DFT code, another code. The quickest 26 of 28 steps that were searched afresh in both codes had the same sort of outcome, though in one a search found only a part of the path. Their r²SCAN+rVV10 barriers and other energies differed by a mean 0.018 eV (under 2%), and by at most 0.05 eV but for two reaction energies (0.13 and 0.28 eV), whose searches probably found different products. The other 2 weren't compared. RPBE has no dispersion term, so can put a state that dispersion binds, as it does a large adsorbed molecule, far too high. The methods' agreement is therefore also counted without it."], "members": [{"member": "Ge", "note": "Its own record lists a doubt. The bond may stay as a dative one, so this is an addition across it.", "r²SCAN+rVV10": 0.96, "HSE06-D3(BJ)": 1.17, "rev-vdW-DF2": 0.98, "RPBE": 1.21}, {"member": "Hf", "note": "Its value was withheld. In its adsorbed complex a proton is shared or has passed to a base."}, {"member": "Sn", "note": "Its own record lists a doubt. The bond may stay as a dative one, so this is an addition across it. In its adsorbed complex a proton is shared or has passed to a base. It includes the relay's own desorption. In r²SCAN+rVV10 its surface after the step lies 0.28 eV above the lowest product found, so a better way to the gas may need up to that much less.", "r²SCAN+rVV10": 0.68, "HSE06-D3(BJ)": 0.78, "rev-vdW-DF2": 0.75, "RPBE": 0.95}, {"member": "Zr", "note": "Its value was withheld. In its adsorbed complex a proton is shared or has passed to a base."}], "agreement": {"margin": 0.03, "all methods but RPBE": {"on_each_member's_sign": {"agree": 2, "disagree": 0}, "on_each_pair's_order": {"agree": 1, "disagree": 0}}, "all methods": {"on_each_member's_sign": {"agree": 2, "disagree": 0}, "on_each_pair's_order": {"agree": 1, "disagree": 0}}, "HSE06-D3(BJ) against r²SCAN+rVV10": {"on_each_member's_sign": {"agree": 2, "disagree": 0}, "on_each_pair's_order": {"agree": 1, "disagree": 0}, "mean_difference": 0.155, "mean_absolute_difference_as_percent_of_the_mean_size": 18.9, "mean_absolute_difference_in_changes_between_members_as_percent_of_their_mean_size": 39.3}, "rev-vdW-DF2 against r²SCAN+rVV10": {"on_each_member's_sign": {"agree": 2, "disagree": 0}, "on_each_pair's_order": {"agree": 1, "disagree": 0}, "mean_difference": 0.045, "mean_absolute_difference_as_percent_of_the_mean_size": 5.5, "mean_absolute_difference_in_changes_between_members_as_percent_of_their_mean_size": 17.9}, "RPBE against r²SCAN+rVV10": {"on_each_member's_sign": {"agree": 2, "disagree": 0}, "on_each_pair's_order": {"agree": 1, "disagree": 0}, "mean_difference": 0.26, "mean_absolute_difference_as_percent_of_the_mean_size": 31.7, "mean_absolute_difference_in_changes_between_members_as_percent_of_their_mean_size": 7.1}}}, {"quantity": "the saddle's energy from the gas, in eV", "methods_and_checks": ["Plane-wave PAW DFT on slabs in VASP 6.6.1, with no zero-point terms. A learned potential proposed the structures, r²SCAN+rVV10 converged them, and any other method is a single point on those. Where 17 saddles from the same search were set against experiments, mostly for small molecules on silicon and metals, r²SCAN+rVV10's energy from the gas was off by 0.38 eV on average (70% of their mean size), and too low in 16. Against seven measured activation energies of eliminations from silanes, halodisilanes and germanes in the gas, r²SCAN+rVV10 with zero-point terms was off by 0.18 eV on average (8%), and missed our mark on the changes between like reactions (0.28 eV off, or about 100% of their mean size). On those molecules ωB97M-V (7%) and CCSD(T) (5%) met our marks. The highest step of one atom's removal didn't predict the measured activation energies of eight whole etches of Si and SiO₂, and missed our mark. Three of those, all by halogens or their atoms, had a stage for which no path to a stable product was found, and the other five were off by 0.8 eV on average (about 80%). These checks, and any counts of repeated searches, are from calculations in our DFT code, another code. The quickest 26 of 28 steps that were searched afresh in both codes had the same sort of outcome, though in one a search found only a part of the path. Their r²SCAN+rVV10 barriers and other energies differed by a mean 0.018 eV (under 2%), and by at most 0.05 eV but for two reaction energies (0.13 and 0.28 eV), whose searches probably found different products. The other 2 weren't compared. RPBE has no dispersion term, so can put a state that dispersion binds, as it does a large adsorbed molecule, far too high. The methods' agreement is therefore also counted without it."], "members": [{"member": "Ge", "note": "Its own record lists a doubt. The bond may stay as a dative one, so this is an addition across it.", "r²SCAN+rVV10": -0.67, "HSE06-D3(BJ)": -0.32, "rev-vdW-DF2": -0.52, "RPBE": 0.47}, {"member": "Hf", "note": "The path rises with no saddle. In its adsorbed complex a proton is shared or has passed to a base."}, {"member": "Sn", "note": "Its own record lists a doubt. The bond may stay as a dative one, so this is an addition across it. In its adsorbed complex a proton is shared or has passed to a base.", "r²SCAN+rVV10": -0.92, "HSE06-D3(BJ)": -0.55, "rev-vdW-DF2": -0.67, "RPBE": 0.32}, {"member": "Zr", "note": "The path rises with no saddle. In its adsorbed complex a proton is shared or has passed to a base."}], "agreement": {"margin": 0.03, "all methods but RPBE": {"on_each_member's_sign": {"agree": 2, "disagree": 0}, "on_each_pair's_order": {"agree": 1, "disagree": 0}}, "all methods": {"on_each_member's_sign": {"agree": 0, "disagree": 2}, "on_each_pair's_order": {"agree": 1, "disagree": 0}}, "HSE06-D3(BJ) against r²SCAN+rVV10": {"on_each_member's_sign": {"agree": 2, "disagree": 0}, "on_each_pair's_order": {"agree": 1, "disagree": 0}, "mean_difference": 0.36, "mean_absolute_difference_as_percent_of_the_mean_size": 45.3, "mean_absolute_difference_in_changes_between_members_as_percent_of_their_mean_size": 8.0}, "rev-vdW-DF2 against r²SCAN+rVV10": {"on_each_member's_sign": {"agree": 2, "disagree": 0}, "on_each_pair's_order": {"agree": 1, "disagree": 0}, "mean_difference": 0.2, "mean_absolute_difference_as_percent_of_the_mean_size": 25.2, "mean_absolute_difference_in_changes_between_members_as_percent_of_their_mean_size": 40.0}, "RPBE against r²SCAN+rVV10": {"on_each_member's_sign": {"agree": 0, "disagree": 2}, "on_each_pair's_order": {"agree": 1, "disagree": 0}, "mean_difference": 1.19, "mean_absolute_difference_as_percent_of_the_mean_size": 149.7, "mean_absolute_difference_in_changes_between_members_as_percent_of_their_mean_size": 40.0}}}, {"quantity": "the adsorption energy, in eV", "methods_and_checks": ["Plane-wave PAW DFT on slabs in VASP 6.6.1, with no zero-point terms. A learned potential proposed the structures, r²SCAN+rVV10 converged them, and any other method is a single point on those. Where 17 saddles from the same search were set against experiments, mostly for small molecules on silicon and metals, r²SCAN+rVV10's energy from the gas was off by 0.38 eV on average (70% of their mean size), and too low in 16. Against seven measured activation energies of eliminations from silanes, halodisilanes and germanes in the gas, r²SCAN+rVV10 with zero-point terms was off by 0.18 eV on average (8%), and missed our mark on the changes between like reactions (0.28 eV off, or about 100% of their mean size). On those molecules ωB97M-V (7%) and CCSD(T) (5%) met our marks. The highest step of one atom's removal didn't predict the measured activation energies of eight whole etches of Si and SiO₂, and missed our mark. Three of those, all by halogens or their atoms, had a stage for which no path to a stable product was found, and the other five were off by 0.8 eV on average (about 80%). These checks, and any counts of repeated searches, are from calculations in our DFT code, another code. The quickest 26 of 28 steps that were searched afresh in both codes had the same sort of outcome, though in one a search found only a part of the path. Their r²SCAN+rVV10 barriers and other energies differed by a mean 0.018 eV (under 2%), and by at most 0.05 eV but for two reaction energies (0.13 and 0.28 eV), whose searches probably found different products. The other 2 weren't compared. RPBE has no dispersion term, so can put a state that dispersion binds, as it does a large adsorbed molecule, far too high. The methods' agreement is therefore also counted without it."], "members": [{"member": "Ge", "note": "Its own record lists a doubt. The bond may stay as a dative one, so this is an addition across it.", "r²SCAN+rVV10": -1.63, "HSE06-D3(BJ)": -1.49, "rev-vdW-DF2": -1.5, "RPBE": -0.74}, {"member": "Hf", "note": "Its own record lists a doubt. In its adsorbed complex a proton is shared or has passed to a base.", "r²SCAN+rVV10": -1.59, "HSE06-D3(BJ)": -1.39, "rev-vdW-DF2": -1.49, "RPBE": -0.71}, {"member": "Sn", "note": "Its own record lists a doubt. The bond may stay as a dative one, so this is an addition across it. In its adsorbed complex a proton is shared or has passed to a base.", "r²SCAN+rVV10": -1.54, "HSE06-D3(BJ)": -1.34, "rev-vdW-DF2": -1.42, "RPBE": -0.63}, {"member": "Zr", "note": "Its own record lists a doubt. In its adsorbed complex a proton is shared or has passed to a base.", "r²SCAN+rVV10": -1.6, "HSE06-D3(BJ)": -1.41, "rev-vdW-DF2": -1.5, "RPBE": -0.72}], "agreement": {"margin": 0.03, "all methods but RPBE": {"on_each_member's_sign": {"agree": 4, "disagree": 0}, "on_each_pair's_order": {"agree": 3, "disagree": 0, "too_close_to_tell": 3}}, "all methods": {"on_each_member's_sign": {"agree": 4, "disagree": 0}, "on_each_pair's_order": {"agree": 3, "disagree": 0, "too_close_to_tell": 3}}, "HSE06-D3(BJ) against r²SCAN+rVV10": {"on_each_member's_sign": {"agree": 4, "disagree": 0}, "on_each_pair's_order": {"agree": 4, "disagree": 0, "too_close_to_tell": 2}, "mean_difference": 0.183, "mean_absolute_difference_as_percent_of_the_mean_size": 11.5, "mean_absolute_difference_in_changes_between_members_as_percent_of_their_mean_size": 67.9}, "rev-vdW-DF2 against r²SCAN+rVV10": {"on_each_member's_sign": {"agree": 4, "disagree": 0}, "on_each_pair's_order": {"agree": 3, "disagree": 0, "too_close_to_tell": 3}, "mean_difference": 0.113, "mean_absolute_difference_as_percent_of_the_mean_size": 7.1, "mean_absolute_difference_in_changes_between_members_as_percent_of_their_mean_size": 39.3}, "RPBE against r²SCAN+rVV10": {"on_each_member's_sign": {"agree": 4, "disagree": 0}, "on_each_pair's_order": {"agree": 3, "disagree": 0, "too_close_to_tell": 3}, "mean_difference": 0.89, "mean_absolute_difference_as_percent_of_the_mean_size": 56.0, "mean_absolute_difference_in_changes_between_members_as_percent_of_their_mean_size": 35.7}}}, {"quantity": "the reaction energy, in eV", "methods_and_checks": ["Plane-wave PAW DFT on slabs in VASP 6.6.1, with no zero-point terms. A learned potential proposed the structures, r²SCAN+rVV10 converged them, and any other method is a single point on those. Where 17 saddles from the same search were set against experiments, mostly for small molecules on silicon and metals, r²SCAN+rVV10's energy from the gas was off by 0.38 eV on average (70% of their mean size), and too low in 16. Against seven measured activation energies of eliminations from silanes, halodisilanes and germanes in the gas, r²SCAN+rVV10 with zero-point terms was off by 0.18 eV on average (8%), and missed our mark on the changes between like reactions (0.28 eV off, or about 100% of their mean size). On those molecules ωB97M-V (7%) and CCSD(T) (5%) met our marks. The highest step of one atom's removal didn't predict the measured activation energies of eight whole etches of Si and SiO₂, and missed our mark. Three of those, all by halogens or their atoms, had a stage for which no path to a stable product was found, and the other five were off by 0.8 eV on average (about 80%). These checks, and any counts of repeated searches, are from calculations in our DFT code, another code. The quickest 26 of 28 steps that were searched afresh in both codes had the same sort of outcome, though in one a search found only a part of the path. Their r²SCAN+rVV10 barriers and other energies differed by a mean 0.018 eV (under 2%), and by at most 0.05 eV but for two reaction energies (0.13 and 0.28 eV), whose searches probably found different products. The other 2 weren't compared. RPBE has no dispersion term, so can put a state that dispersion binds, as it does a large adsorbed molecule, far too high. The methods' agreement is therefore also counted without it."], "members": [{"member": "Ge", "note": "Its own record lists a doubt. The bond may stay as a dative one, so this is an addition across it. It's to the lowest product found, which is at another bond or site than the path. The path's own is -0.69 eV in r²SCAN+rVV10. The lowest product also has Ge85–N148 formed, and N79–Ge85 parted, which its energy includes. ", "r²SCAN+rVV10": -1.19, "HSE06-D3(BJ)": -0.98, "rev-vdW-DF2": -1.06, "RPBE": -0.92}, {"member": "Hf", "note": "Its own record lists a doubt. In its adsorbed complex a proton is shared or has passed to a base. It's to the lowest product found, which is at another bond or site than the path. The lowest product also has Hf85–N148 formed, and Hf85–N103 parted, which its energy includes.", "r²SCAN+rVV10": -1.5, "HSE06-D3(BJ)": -1.34, "rev-vdW-DF2": -1.38, "RPBE": -1.31}, {"member": "Sn", "note": "Its own record lists a doubt. The bond may stay as a dative one, so this is an addition across it. In its adsorbed complex a proton is shared or has passed to a base. It's to the lowest product found, which is at another bond or site than the path. The path's own is -0.97 eV in r²SCAN+rVV10. The lowest product also has Sn85–N148 formed, and N79–Sn85 parted, which its energy includes. ", "r²SCAN+rVV10": -1.24, "HSE06-D3(BJ)": -1.04, "rev-vdW-DF2": -1.11, "RPBE": -1.05}, {"member": "Zr", "note": "Its own record lists a doubt. In its adsorbed complex a proton is shared or has passed to a base. It's to the lowest product found, which is at another bond or site than the path. The lowest product also has Zr85–N148 formed, and Zr85–N100 and Zr85–N103 parted, which its energy includes.", "r²SCAN+rVV10": -1.42, "HSE06-D3(BJ)": -1.27, "rev-vdW-DF2": -1.32, "RPBE": -1.25}], "agreement": {"margin": 0.03, "all methods but RPBE": {"on_each_member's_sign": {"agree": 4, "disagree": 0}, "on_each_pair's_order": {"agree": 6, "disagree": 0}}, "all methods": {"on_each_member's_sign": {"agree": 4, "disagree": 0}, "on_each_pair's_order": {"agree": 6, "disagree": 0}}, "HSE06-D3(BJ) against r²SCAN+rVV10": {"on_each_member's_sign": {"agree": 4, "disagree": 0}, "on_each_pair's_order": {"agree": 6, "disagree": 0}, "mean_difference": 0.18, "mean_absolute_difference_as_percent_of_the_mean_size": 13.5, "mean_absolute_difference_in_changes_between_members_as_percent_of_their_mean_size": 19.8}, "rev-vdW-DF2 against r²SCAN+rVV10": {"on_each_member's_sign": {"agree": 4, "disagree": 0}, "on_each_pair's_order": {"agree": 6, "disagree": 0}, "mean_difference": 0.12, "mean_absolute_difference_as_percent_of_the_mean_size": 9.0, "mean_absolute_difference_in_changes_between_members_as_percent_of_their_mean_size": 9.0}, "RPBE against r²SCAN+rVV10": {"on_each_member's_sign": {"agree": 4, "disagree": 0}, "on_each_pair's_order": {"agree": 6, "disagree": 0}, "mean_difference": 0.205, "mean_absolute_difference_as_percent_of_the_mean_size": 15.3, "mean_absolute_difference_in_changes_between_members_as_percent_of_their_mean_size": 27.0}}}]}